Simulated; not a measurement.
{"formula": "CaLaZnSn", "space_group": "F-43m", "property": "Mössbauer parameters", "of": {"nucleus": "119Sn"}, "method": {"name": "r²SCAN", "program": "dft", "known_error": "In our tests its isomer shifts missed 27 measured ones by 0.12 mm/s on average, and its splittings were typically a quarter off, and too large for tin(II)."}, "notes": ["The parameters are for atoms at rest. Velocities are for the γ ray of 23.87 keV.", "The isomer shift is against CaSnO₃ or SnO₂, from the density at the nucleus by a straight line that is fitted to the measured shifts of 27 sites. How well it ranks similar crystals hasn't been tested.", "The values leave out spin–orbit coupling."], "structure": {"cell": {"a": 7.634}, "sites": [["Ca", "4a", 0, 0, 0], ["La", "4b", 0.5, 0.5, 0.5], ["Zn", "4c", 0.25, 0.25, 0.25], ["Sn", "4d", 0.75, 0.75, 0.75]], "relaxed_in": "r²SCAN", "starting_structure": "a calculated one from the Alexandria database"}, "values": {"sites": {"Sn": {"isomer_shift_mm_per_s": 2.0, "quadrupole_splitting_mm_per_s": 0}}}, "ground_state": {"method": "r²SCAN", "program": "dft", "energy_above_hull_meV_per_atom": 117, "magnetic_order": "none"}, "notes_on_the_results": {"notes": ["By Löwdin's projections, Sn's valence shell holds 1.44 s and 3.31 p electrons. These counts move charge from anions to cations, so they compare only between sites with like neighbours, and to about 0.03 electron. In a few test crystals an s electron was worth about +3.6 mm/s of shift, and a p electron −0.4."]}, "run_times": {"this_property": ["r²SCAN single point with electric field gradients, 2 runs (4 atoms): 15 s (15×15×15 k-mesh) and 44 s (21×21×21 k-mesh) on 4 vCPUs.", "r²SCAN single point (4 atoms, 2,000 k-points): 16 s on 4 vCPUs (Intel Xeon).", "Together these used 5.0 vCPU-minutes."]}}